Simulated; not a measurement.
{"formula": "BaAu3In3", "space_group": "Pmmn", "property": "vacancy", "of": {"defect": "In vacancy", "site": ["In", "4e", 0.25, 0.0551, 0.6131], "charge": 0}, "method": {"name": "r²SCAN supercell, relaxed in a fixed cell", "program": "dft", "known_error": "In 25 pure metals the vacancy's energy was 0.3 eV from the measured one on average and up to 1.1 eV off; no alloy or metallic compound was checked, and of magnetic compounds only two oxides, whose O vacancies were 0.3 and 0.9 eV too high."}, "notes": ["It is in a supercell of 56 atoms that repeats every 12.2 Å.", "Its cell was run without spin, so no moment was looked for.", "In the compound the chemical potential of In is at most its element's, and wherever it is lower, the vacancy costs less by as much.", "An element's sites are numbered in the order in which the structure lists them.", "The values leave out spin–orbit coupling."], "values": {"formation_energy_with_its_atom_put_in_its_element_eV": 1.32, "the_same_with_no_atom_moved_eV": 1.58, "element_as": "tetragonal In (space group I4/mmm)", "change_of_net_moment_muB": null}, "structure": {"origin_choice": 2, "cell": {"a": 4.652, "b": 7.889, "c": 9.254}, "sites": [["Ba", "2a", 0.25, 0.25, 0.2309], ["Au", "2b", 0.25, 0.75, 0.4473], ["Au", "4e", 0.25, 0.025, 0.9107], ["In", "2b", 0.25, 0.75, 0.1307], ["In", "4e", 0.25, 0.0551, 0.6131]], "relaxed_in": "r²SCAN", "starting_structure": "a calculated one, made by putting other elements into a structure from the Materials Project or the Crystallography Open Database and relaxing it with the learned potential PET-OMat"}, "ground_state": {"method": "r²SCAN", "program": "dft", "energy_above_hull_meV_per_atom": 0, "magnetic_order": "none"}, "notes_on_the_results": {"notes": ["Of the sites that DFT relaxed, the cheapest is In2. The energy with no atom moved is rough, since it adds the gain by relaxing as found on the relaxation's coarser k-points.", "Relaxing moves the nearest atoms: 4 Au by 0.09 Å outwards on average; 3 In by 0.11 to 0.34 Å inwards.", "The final run's finer k-points raised the vacancy's energy by 0.15 eV, which is included. A learned potential (PET-OMat) gave DFT its first guesses, and found no other low minimum by pushing the atoms around this vacancy. From the undistorted crystal, DFT reached the same energy. Also relaxed: In1, 0.29 eV higher (its largest move is Au's 0.18 Å). That comparison is only on the relaxation's coarser k-points."]}, "run_times": {"this_property": ["The learned potential PET-OMat, relaxations of a supercell with a vacancy (55 atoms, 2 defect positions): 32 s on 16 vCPUs (Intel Xeon).", "r²SCAN relaxation in a fixed cell, 4 runs (16 k-points): from 45 s (56 atoms, 4 steps) to 96 s (55 atoms, 5 steps) on 16 vCPUs, summing to 4.2 min.", "r²SCAN single point, 4 runs: from 17 s (14 atoms, 500 k-points) to 3.5 min (55 atoms, 5×5×5 k-mesh) on 16 vCPUs, summing to 5.1 min.", "r²SCAN single point (14 atoms, 64 k-points): 11 s on 4 vCPUs (AMD EPYC).", "Together these used 2.6 vCPU-hours.", "Its runs, timed or not, include those on the perfect crystal, but not any shared ones behind its element's energy."]}}